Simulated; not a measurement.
{"formula": "CH4N5Cl", "space_group": "Cc", "property": "band gap", "method": {"name": "HSE06, without phonons or spin–orbit coupling, but for the values that name the coupling", "program": "dft", "known_error": "In our tests on crystals of molecules or rare-gas atoms, HSE06's gap was 2 to 4.6 eV narrower than our G₀W₀'s and 3.8 narrower than one measured band gap, though 0.3 above one edge of absorption."}, "notes": ["Coordinates of k are in the reciprocal axes of the conventional cell."], "structure": {"cell": {"a": 4.906, "b": 10.819, "c": 9.474, "beta": 95.76}, "sites": [["C", "4a", 0, 0.0547, 0], ["H", "4a", 0.1629, 0.2233, 0.0303], ["H", "4a", 0.2023, 0.4946, 0.1189], ["H", "4a", 0.2807, 0.1418, 0.8875], ["H", "4a", 0.2975, 0.3473, 0.6361], ["N", "4a", 0.1755, 0.1426, 0.9758], ["N", "4a", 0.2057, 0.086, 0.3745], ["N", "4a", 0.3139, 0.4314, 0.5893], ["N", "4a", 0.3756, 0.1256, 0.3177], ["N", "4a", 0.4979, 0.4408, 0.9331], ["Cl", "4a", 0.4713, 0.156, 0.6944]], "relaxed_in": "r²SCAN+rVV10", "starting_structure": "a measured one from the Crystallography Open Database"}, "values": {"band_gap_eV": 4.99, "gap_type": "indirect", "valence_top_at": "Γ", "conduction_bottom_at": "zone-boundary point k = (0.5, 0.5, 0)", "least_direct_gap_eV": 5.08, "least_direct_gap_at": "zone-boundary point k = (0.5, 0.5, 0)", "band_gap_with_spin_orbit_eV": 4.99}, "ground_state": {"method": "r²SCAN+rVV10", "program": "dft", "energy_above_hull_meV_per_atom": 262, "band_gap_eV": 3.92, "magnetic_order": "none"}, "notes_on_the_results": {"notes": ["Spin–orbit coupling doesn't change the gap in r²SCAN on this structure, and so is taken not to change HSE06's.", "The remaining notes are on the crystal's structure and ground state.", "Its volume ends 6% smaller than in the measured structure from which it began. The calculation leaves out thermal and zero-point expansion."]}, "run_times": {"this_property": ["HSE06 single point with band energies (22 atoms, 24 k-points, bands at 4 k-points): 19 s on 16 vCPUs (AMD EPYC).", "r²SCAN single point (22 atoms, 40 k-points): 12 s on 4 vCPUs (AMD EPYC).", "r²SCAN single point (22 atoms, 160 k-points): 9 s on 16 vCPUs (AMD EPYC).", "r²SCAN single point with band energies, 2 runs (22 atoms, 40 k-points): 7 s (bands at 50 k-points) and 12 s (bands at 109 k-points) on 16 vCPUs (AMD EPYC).", "r²SCAN single point with band energies (22 atoms, 40 k-points, bands at 17 k-points): 13 s on 4 vCPUs (AMD EPYC).", "r²SCAN+SOC single point with band energies (22 atoms, 40 k-points, with a search for the band edges over many further k-points): 33 s on 16 vCPUs (AMD EPYC).", "Together these used 23 vCPU-minutes.", "Of these, the runs added for a study of the band edges with spin–orbit coupling (methods run: r²SCAN, r²SCAN+SOC) used 18 vCPU-minutes.", "A calculation may also rest on runs that weren't added for it."]}}